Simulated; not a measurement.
{"formula": "Rb3CaNp2O9", "space_group": "P3m1", "property": "Bader charges", "method": {"name": "r²SCAN+U (U = 1 eV on Np), with Bader's analysis of the density", "program": "our DFT code", "known_error": "In our tests on over 100 crystals, our DFT code's and VASP's mean charges of an element differed by 0.01 e in the median, and by about 0.3 e at most, in perchlorates, where our DFT code's match a calculation with all the electrons."}, "notes": ["Sites are numbered by element in the order of the structure's list, and are given only where an element's atoms differ by 0.05 e or more.", "A Bader charge is not an oxidation state: in a salt it's usually smaller, and in an alloy it also counts how the atoms share the space.", "Our own script averages the atoms' charges, and gives any maximum of the density on a bond between two like atoms of a non-metal or metalloid to those atoms.", "The values leave out spin–orbit coupling.", "The remaining notes are on the crystal's structure and ground state.", "The ground state's moments on neptunium are the spins alone, without the orbital moments that spin–orbit coupling brings. The real moments on neptunium, and their order, may be quite different, or they may vanish.", "With spin–orbit coupling a gap in r²SCAN+U is usually too narrow, so it needn't be nearer the real one than the gap without.", "r²SCAN+U can choose the wrong magnetic order, or give one to a crystal that really has none.", "With a U, an order of the f orbitals can distort a crystal far more than it really does."], "caution": "The crystal's structure or ground state is in some doubt; see the notes after the results.", "values": {"mean_charges_e": {"Rb": 0.85, "Ca": 1.62, "Np": 2.86, "O": -1.1}, "charges_of_unlike_sites_e": {"Np1": 2.92, "Np2": 2.8, "O1": -1.07, "O2": -1.1, "O3": -1.13}, "mean_basin_volumes_Å3": {"Rb": 22.6, "Ca": 12.0, "Np": 13.7, "O": 14.9}}, "structure": {"cell": {"a": 6.103, "c": 7.493}, "sites": [["Rb", "1a", 0, 0, 0], ["Rb", "1b", "1/3", "2/3", 0.3392], ["Rb", "1c", "2/3", "1/3", 0.6549], ["Ca", "1a", 0, 0, 0.4944], ["Np", "1b", "1/3", "2/3", 0.8351], ["Np", "1c", "2/3", "1/3", 0.1637], ["O", "3d", 0.1812, 0.8188, 0.6851], ["O", "3d", 0.4958, 0.5042, 0.9941], ["O", "3d", 0.8206, 0.1794, 0.3128]], "relaxed_in": "r²SCAN+U (U = 1 eV on Np)", "starting_structure": "a calculated one from the Alexandria database"}, "ground_state": {"method": "r²SCAN+U", "program": "our DFT code", "energy_above_hull_meV_per_atom": 58, "magnetic_order": "ferromagnetic", "kind_of_order_is_decided_in_this_method": false}, "notes_on_the_results": {"notes": ["The remaining notes are on the crystal's structure and ground state.", "The crystal's structure is within 0.1 Å of space group P-3m1.", "The crystal's relaxation began in space group P-3m1 with 15 atoms in the primitive cell, and didn't keep that symmetry.", "The magnetic order is undecided, since the lowest states are too close to rank with confidence."]}, "run_times": {"this_property": ["Our DFT code, r²SCAN+U single point with Bader charges (15 atoms, 144 k-points, spin-polarised): 63 s on 4 vCPUs (AMD EPYC)."]}}